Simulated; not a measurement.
{"formula": "Ni3P2S8", "space_group": "P-3m1", "property": "orbital make-up of the electronic states", "method": {"name": "r²SCAN+rVV10, with Löwdin's projections of the states", "program": "our DFT code", "known_error": "In our tests on 61 crystals, our DFT code and VASP agreed within 0.05 eV on a centre and 1 point on a share nine times in ten, but another choice of orbitals often changes a share by 10 to 60% of itself, and typically moves a centre by 0.1 eV, or by 0.3 for an early metal's d and 0.7 for a metal's p."}, "notes": ["Our DFT code projects the states on free atoms' orbitals, made orthogonal by Löwdin's method, and our own script averages over energy, so counts and shares are approximate.", "A shell's centre is the mean energy of the middle 80% of its filled states, over all its element's atoms, and its marks are the means around their 10% and 90% points. Its count includes its share of the bonds, so a formally empty shell has one too.", "Energies are from the valence-band top, and states are counted down to −12 eV, or −17 for P 3p and S 3p. A shell may have gaps between its marks, so its centre is a mean and needn't be a level. Weight in a distant band can pull a mark far out, and the centre too.", "The shares of the highest filled and the lowest empty state are means over any states that are degenerate with them. Those within 0.3 eV can differ, since a flatter band nearby can outweigh that state.", "The rest of the states lies in shells that aren't named, such as most elements' outer s, or in no orbital, as between the atoms. Most metals' empty p shells aren't projected on, so their neighbours' counts and shares take in part of that weight."], "caution": "The crystal's structure or ground state is in some doubt; see the notes after the results.", "values": {"filled_shells": {"Ni 3d": {"electrons_per_atom": 8.7, "centre_eV": -1.29, "lower_mark_eV": -3.8, "upper_mark_eV": -0.3}, "P 3p": {"electrons_per_atom": 2.8, "centre_eV": null, "lower_mark_eV": null, "upper_mark_eV": -3.3}, "S 3p": {"electrons_per_atom": 4.5, "centre_eV": -3.59, "lower_mark_eV": -6.8, "upper_mark_eV": -1.1}}, "shares_within_0.3_eV_of_the_valence_band_top_percent": {"Ni 3d": 80, "S 3p": 13, "P 3p": 1, "the rest": 5}, "shares_within_0.3_eV_of_the_conduction_band_bottom_percent": {"Ni 3d": 50, "S 3p": 37, "P 3p": 3, "the rest": 9}, "shares_of_the_highest_filled_state_percent": {"Ni 3d": 76, "S 3p": 18, "P 3p": 1, "the rest": 6}, "shares_of_the_lowest_empty_state_percent": {"Ni 3d": 54, "S 3p": 32, "P 3p": 4, "the rest": 10}}, "structure": {"cell": {"a": 6.743, "c": 6.861}, "sites": [["Ni", "3e", 0.5, 0, 0], ["P", "2d", "1/3", "2/3", 0.3335], ["S", "2d", "1/3", "2/3", 0.6132], ["S", "6i", 0.1801, 0.8199, 0.1718]], "relaxed_in": "r²SCAN+rVV10", "starting_structure": "a calculated one from the Open Quantum Materials Database"}, "ground_state": {"method": "r²SCAN+rVV10", "program": "our DFT code", "energy_above_hull_meV_per_atom": 79, "magnetic_order": "none"}, "notes_on_the_results": {"notes": ["Part of P 3p lies far down, among the s bands, which pull its lower mark down to −14.0 eV, and can pull its centre too, which comes out at −8.20 eV, so neither is given as a value.", "The remaining notes are on the crystal's structure and ground state.", "At its size, the gap in r²SCAN+rVV10 is typically 20 to 40% too narrow, by our tests, and can be under half the real one."]}, "run_times": {"this_property": ["Our DFT code, r²SCAN+rVV10 single point with density of states (13 atoms, 100 k-points, 800-point k-mesh for the density of states): 17 s on 16 vCPUs (AMD EPYC)."]}}